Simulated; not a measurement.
{"material": "amorphous Si₈₃Al₁₇ oxynitride with 5% N", "nominal_atomic_percent": {"Al": 5.93, "N": 3.26, "O": 61.88, "Si": 28.94}, "how_its_cells_were_made": "The learned potential PET-MAD-S 1.6 cooled 6 melts of about 100 atoms (starting temperature 4000 to 4500 K) at 88 to 99 K/ps, with its pressure corrected to DFT's, to 45% of their starting temperature, and then to 300 K in a few ps. VASP, in r²SCAN+rVV10 without spin, then relaxed each glass's atoms and volume at 0 K. Springs kept the hot anions from pairing. So fast a quench leaves more disorder than a real glass has, and the composition may really crystallise or unmix.", "cell": "Number 3 of 6. One cell's values scatter about the glass's.", "atoms_in_the_cell": {"Al": 6, "N": 4, "O": 61, "Si": 29}, "structure": {"method": "A learned potential's quench, last relaxed in r²SCAN+rVV10 by our DFT code.", "cubic_cell_side_angstrom": 11.064, "positions_angstrom": {"Al": [[2.44, 3.03, 0.18], [9.85, 3.07, 7.73], [2.1, 0.12, 4.04], [6.89, 9.4, 9.45], [2.69, 6.05, 1.52], [0.63, 8.77, 2.29]], "N": [[1.38, 1.88, 4.08], [7.28, 7.63, 8.92], [4.44, 6.01, 2.25], [9.84, 6.29, 2.44]], "O": [[8.0, 4.93, 1.68], [7.36, 10.88, 8.77], [0.21, 5.5, 7.27], [7.52, 0.1, 6.17], [2.49, 4.92, 7.97], [1.59, 10.32, 2.31], [6.45, 6.76, 0.38], [8.28, 5.21, 4.38], [9.75, 3.92, 9.21], [1.92, 10.16, 5.45], [1.9, 7.78, 6.78], [9.08, 6.94, 6.85], [8.07, 8.83, 10.91], [5.04, 4.82, 8.37], [5.85, 9.96, 4.64], [1.28, 10.08, 8.08], [9.75, 1.99, 10.91], [1.85, 4.21, 5.59], [5.42, 3.93, 5.95], [10.48, 4.35, 0.66], [10.2, 10.0, 9.8], [10.68, 9.25, 6.29], [6.99, 6.99, 2.96], [8.92, 1.68, 7.59], [5.28, 8.59, 1.77], [3.23, 8.19, 0.3], [6.75, 6.01, 6.73], [10.41, 1.46, 2.3], [1.06, 8.2, 9.79], [8.87, 10.91, 0.94], [5.37, 9.38, 10.24], [0.49, 2.89, 7.39], [10.78, 6.17, 4.88], [5.68, 3.48, 2.37], [7.94, 2.19, 1.8], [2.31, 1.61, 1.15], [4.13, 6.32, 6.46], [6.1, 0.97, 3.11], [9.97, 2.95, 4.39], [4.9, 1.32, 5.45], [10.92, 8.84, 3.79], [3.84, 10.64, 0.85], [10.35, 0.25, 4.61], [3.67, 3.32, 10.06], [10.55, 8.81, 1.01], [6.98, 8.59, 6.55], [8.54, 9.37, 4.62], [1.02, 4.59, 3.22], [1.52, 10.64, 10.7], [9.21, 4.26, 6.37], [1.04, 3.1, 10.24], [3.32, 7.19, 8.91], [1.37, 7.02, 2.54], [3.51, 3.7, 3.78], [3.79, 2.66, 7.49], [2.0, 6.05, 10.99], [9.01, 6.35, 10.76], [3.72, 0.02, 3.57], [7.4, 2.82, 4.37], [3.02, 4.21, 1.41], [6.33, 1.97, 7.56]], "Si": [[3.78, 3.84, 8.61], [7.55, 0.88, 7.59], [10.78, 1.63, 3.86], [10.04, 5.82, 6.28], [8.65, 3.71, 4.85], [0.74, 9.78, 9.57], [2.31, 0.04, 0.98], [4.51, 9.23, 0.49], [10.56, 3.33, 10.46], [1.93, 3.5, 4.12], [5.75, 7.04, 1.86], [6.77, 2.39, 2.89], [8.21, 5.95, 2.96], [0.21, 6.02, 3.32], [10.11, 9.71, 4.83], [7.68, 7.22, 10.49], [2.37, 7.4, 10.22], [7.22, 9.76, 5.47], [2.91, 6.72, 7.44], [5.13, 0.28, 4.21], [5.13, 2.42, 6.57], [9.49, 9.64, 0.17], [9.22, 1.39, 1.23], [9.41, 5.46, 0.98], [1.23, 4.24, 7.05], [5.35, 5.28, 6.84], [7.55, 7.29, 7.31], [4.3, 4.31, 2.49], [1.21, 9.34, 6.63]]}}, "density": {"method": "The volume that VASP's r²SCAN+rVV10 gave after the learned potential's quench.", "known_error": "It was 4% from the measured density (root mean square) in 45 oxide glasses and dense films.", "g_per_cm3": 2.46}, "thermal_conductivity": {"method": "Calculated by the harmonic theory of Allen and Feldman, in r²SCAN+rVV10 without spin, by our plane-wave PAW DFT code. That relaxed the cell's atoms again at its volume, to 0.003 eV/Å, and found its force constants by perturbation theory, at 500 eV and Γ. They were interpolated to 4×4×4 wavevectors, with the long-ranged forces of the Born charges. A mode's diffusivity sums its couplings to the others by the heat flux, and we gave that sum's delta function a Gaussian's standard deviation of 1.5 meV, which is four spacings of the lower half of the modes. The modes have Bose–Einstein statistics, and the structure is frozen at every temperature. Anharmonicity, the long free paths of sound waves, any electrons' heat and a film's interfaces are left out.", "known_error": "It usually reads low, and it failed its check on films. For about 55 bulk oxide glasses at room temperature, it gave a median 0.8 of the measured value, and 0.65 to 1.1 for eight in ten. About a quarter of those were measured as diffusivities, which we multiplied by our own heat capacities. For 19 oxide and nitride films the median was 0.8 too, but that range was 0.5 to 1.6, and it predicted the changes between one laboratory's films no better than assuming none. In–Zn and In–Ga–Zn oxides read 0.45 to 0.75, and no oxide of Hf or Zr could be checked. Other temperatures are nearly unchecked, and the cold values can be much lower still, as Si₃N₄'s was at 100 K.", "at_300_k_w_per_m_k": 0.981, "along_x_y_and_z_at_300_k_w_per_m_k": [1.03, 0.974, 0.945], "by_temperature_w_per_m_k": {"100 K": 0.462, "150 K": 0.662, "200 K": 0.802, "250 K": 0.905, "300 K": 0.981, "400 K": 1.09, "500 K": 1.15, "600 K": 1.19}}, "dielectric_response": {"method": "Perturbation theory in r²SCAN+rVV10 by our DFT code, on a shifted 2×2×2 mesh, with the ions' part from the harmonic modes at Γ. One soft mode can dominate that part in a cell.", "known_error": "These weren't themselves checked against measurements. In 356 oxide cells both constants were a median 2% above those of a method in VASP, whose static constant erred by about 25% against measured oxides. That one was 1.6 to 1.8 times too high for five of nine films with much La or Zr, and only 0.4 to 0.6 of the four highest measured constants, those of Nb₂O₅, SrTa₂O₆, LaLuO₃ and a bismuth borate.", "electronic_dielectric_constant": 2.38, "static_dielectric_constant": 4.97, "mean_born_charges_e": {"Al": 2.72, "N": -1.95, "O": -1.66, "Si": 3.2}}, "run_times": ["r²SCAN+rVV10 relaxation, perturbation theory with a field and Allen–Feldman sums in our DFT code (100 atoms): 364 s on 16 vCPUs (AMD EPYC)."]}